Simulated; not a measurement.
{"formula": "Pd5CuAg2", "space_group": "I4/mmm", "property": "orbital make-up of the electronic states", "method": {"name": "r²SCAN, with Löwdin's projections of the states", "program": "our DFT code", "known_error": "In our tests on 61 crystals, our DFT code and VASP agreed within 0.05 eV on a centre and 1 point on a share nine times in ten, but another choice of orbitals often changes a share by 10 to 60% of itself, and typically moves a centre by 0.1 eV, or by 0.3 for an early metal's d and 0.7 for a metal's p."}, "notes": ["Our DFT code projects the states on free atoms' orbitals, made orthogonal by Löwdin's method, and our own script averages over energy, so counts and shares are approximate.", "A shell's centre is the mean energy of the middle 80% of its filled states, over all its element's atoms, and its marks are the means around their 10% and 90% points. Its count includes its share of the bonds, so a formally empty shell has one too.", "Energies are from the Fermi level, and states are counted down to −12 eV. A shell may have gaps between its marks, so its centre is a mean and needn't be a level. Weight in a distant band can pull a mark far out, and the centre too.", "Densities of states are of both spins, and are converged to about 5%, except beside narrow peaks and in dips. Those at the Fermi level are averaged over about 0.1 eV, so beside a steep edge they take in its tail.", "The rest of the states lies in shells that aren't named, such as most elements' outer s, or in no orbital, as between the atoms. Most metals' empty p shells aren't projected on, so their neighbours' counts and shares take in part of that weight."], "values": {"filled_shells": {"Pd 4d": {"electrons_per_atom": 9.4, "centre_eV": -2.14, "lower_mark_eV": -4.4, "upper_mark_eV": -0.6}, "Cu 3d": {"electrons_per_atom": 9.8, "centre_eV": -1.78, "lower_mark_eV": -3.2, "upper_mark_eV": -0.7}, "Ag 4d": {"electrons_per_atom": 9.8, "centre_eV": -4.21, "lower_mark_eV": -5.3, "upper_mark_eV": -1.7}}, "states_at_the_fermi_level_per_eV_per_atom": 0.74, "mean_states_per_eV_per_atom_in_ranges_from_the_fermi_level": {"−1.5 to 0 eV": 2.07, "−0.3 to 0 eV": 0.88, "0 to 0.3 eV": 0.52, "0 to 1.5 eV": 0.3}, "shares_at_the_fermi_level_percent": {"Pd 4d": 77, "Ag 4d": 6, "Cu 3d": 3, "the rest": 14}, "states_at_the_fermi_level_per_eV_per_atom_of_its_element": {"Pd 4d": 0.92, "Cu 3d": 0.18, "Ag 4d": 0.16}}, "structure": {"cell": {"a": 6.468, "c": 5.818}, "sites": [["Pd", "2a", 0, 0, 0], ["Pd", "8f", 0.25, 0.25, 0.25], ["Cu", "2b", 0, 0, 0.5], ["Ag", "4c", 0, 0.5, 0]], "relaxed_in": "r²SCAN", "starting_structure": "a calculated one from the Alexandria database"}, "ground_state": {"method": "r²SCAN", "program": "our DFT code", "energy_above_hull_meV_per_atom": 79, "magnetic_order": "none"}, "notes_on_the_results": {"notes": ["Within 1.5 eV of the Fermi level the density of states, per eV and atom and averaged over about 0.1 eV, is highest (2.91) at −0.85 eV. It stays above half of that from −2.03 to −0.33 eV, which reaches beyond those 1.5 eV. Within 1.5 eV of the Fermi level it is lowest (0.23) at +1.25 eV."]}, "run_times": {"this_property": ["Our DFT code, r²SCAN single point with density of states (8 atoms, 8×8×8 k-mesh, 15×15×15 k-mesh for the density of states): 13 s on 16 vCPUs (AMD EPYC)."]}}